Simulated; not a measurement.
{"formula": "CaMgSi2", "space_group": "Pnma", "property": "Bader charges", "method": {"name": "r²SCAN, with Bader's analysis of the density", "program": "our DFT code", "known_error": "In our tests on over 100 crystals, our DFT code's and VASP's mean charges of an element differed by 0.01 e in the median, and by about 0.3 e at most, in perchlorates, where our DFT code's match a calculation with all the electrons."}, "notes": ["Sites are numbered by element in the order of the structure's list, and are given only where an element's atoms differ by 0.05 e or more.", "A Bader charge is not an oxidation state: in a salt it's usually smaller, and in an alloy it also counts how the atoms share the space.", "Our own script averages the atoms' charges, and gives any maximum of the density on a bond between two like atoms of a non-metal or metalloid to those atoms.", "Electrons between the atoms, as in an electride, count as an atom's unless the density has a maximum there."], "values": {"mean_charges_e": {"Ca": 1.38, "Mg": 1.52, "Si": -1.45}, "charges_of_unlike_sites_e": {"Si1": -0.75, "Si2": -1.49, "Si3": -1.35, "Si4": -2.22}, "mean_basin_volumes_Å3": {"Ca": 14.8, "Mg": 6.9, "Si": 31.5}}, "structure": {"cell": {"a": 13.898, "b": 4.342, "c": 11.227}, "sites": [["Ca", "4c", 0.0615, 0.25, 0.2369], ["Ca", "4c", 0.3059, 0.25, 0.4721], ["Mg", "4c", 0.0598, 0.25, 0.5569], ["Mg", "4c", 0.3066, 0.25, 0.1762], ["Si", "4c", 0.0345, 0.25, 0.9752], ["Si", "4c", 0.105, 0.25, 0.7871], ["Si", "4c", 0.2799, 0.25, 0.7687], ["Si", "4c", 0.3655, 0.25, 0.9499]], "relaxed_in": "r²SCAN", "starting_structure": "a calculated one from the Alexandria database"}, "ground_state": {"method": "r²SCAN", "program": "our DFT code", "energy_above_hull_meV_per_atom": 15, "magnetic_order": "none"}, "run_times": {"this_property": ["Our DFT code, r²SCAN single point with Bader charges (32 atoms, 144 k-points): 47 s on 16 vCPUs (Intel Xeon)."]}}